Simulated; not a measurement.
{"formula": "Ca5PbSe6", "space_group": "C2/m", "property": "refractive index and optical absorption", "method": {"name": "r²SCAN+rVV10 by independent particles, moved to HSE06's gap, without excitons, local fields, phonons or spin–orbit coupling", "program": "dft", "known_error": "In our tests on 54 crystals with direct gaps over 1.2 eV, it missed the refractive index measured below the gap by 3% on average, while Abbe numbers were about a quarter too high, and absorption near the edge was often only half the measured."}, "notes": ["If p, d or f levels of Pb form a band edge, spin–orbit coupling mixes them, which can brighten a weak or forbidden transition, though not one that parity forbids.", "The onsets share the error of HSE06's gap. In our tests on 150 semiconductors to which it gave 1 to 4 eV, HSE06 missed the measured gap by 0.3 eV on average, and was up to about 1 eV too narrow in ionic ones.", "Coordinates of k are in the reciprocal axes of the conventional cell.", "The remaining notes are on the crystal's structure and ground state.", "The gap in r²SCAN+rVV10 is typically 20 to 30% too narrow, by our tests."], "caution": "Some of these results are doubtful; see the notes after them.", "values": {"refractive_index_at_long_wavelengths": 2.42, "electronic_permittivity": 5.84, "refractive_index_at_589_nm": 2.56, "birefringence_at_long_wavelengths": 0.004, "birefringence_at_589_nm": 0.006, "abbe_number": 13, "onset_of_direct_absorption_at_1_per_μm_eV": 3.66, "onset_above_band_gap_eV": 0.56, "onset_of_direct_absorption_at_10_per_μm_eV": 4.13, "direct_absorption_at_589_nm_per_μm": 0, "efficiency_of_an_ideal_solar_cell_0.5_μm_thick_by_direct_absorption_percent": 0.7}, "structure": {"cell": {"a": 7.299, "b": 12.64, "c": 7.293, "beta": 109.5}, "sites": [["Ca", "2a", 0, 0, 0], ["Ca", "4g", 0, 0.3358, 0], ["Ca", "4h", 0, 0.1673, 0.5], ["Pb", "2d", 0, 0.5, 0.5], ["Se", "4i", 0.2437, 0, 0.7542], ["Se", "8j", 0.2445, 0.1705, 0.2456]], "relaxed_in": "r²SCAN+rVV10", "starting_structure": "a calculated one from the Alexandria database"}, "ground_state": {"method": "r²SCAN+rVV10", "program": "dft", "energy_above_hull_meV_per_atom": 13, "magnetic_order": "none"}, "notes_on_the_results": {"notes": ["Every transition is moved up by 0.48 eV, which makes the least direct gap 3.48 eV, as in HSE06. The band gap in HSE06 is 3.10 eV, and without phonons nothing is absorbed between the two.", "The transition across r²SCAN+rVV10's least direct gap, at the zone-boundary point k = (0, 1, 0), is forbidden or nearly so: its Kane energy 2|p|²/m is under 0.01 eV. The first transition at that point whose mean Kane energy is 1 eV or more lies 0.87 eV higher.", "The polarisations' onsets lie close together: their spread, from where one reaches 1 per μm to where all do, is 0.07 eV.", "Up to 10 eV, the mean ε₂, smoothed by 0.1 eV, has a peak of 15 at 4.9 eV.", "Sunlight (AM1.5G) offers 1.3 mA/cm² above the band gap of 3.10 eV, of which a film 500 nm thick on a mirror, with no reflection at its front, absorbs 0.3 by direct transitions. With only the radiative loss of a perfect absorber with that gap, a film's efficiency would be 0.7%. With so indirect a gap a real film also absorbs with a phonon's help, as silicon does, and could be far more efficient.", "Spin–orbit coupling, which is left out, narrows the least direct gap by 0.20 eV, and may move the onsets by as much."]}, "run_times": {"this_property": ["HSE06 single point with band energies (12 atoms, 36 k-points, bands at 5 k-points): 31 s on 16 vCPUs (AMD EPYC).", "r²SCAN+rVV10 single point with independent-particle optics (12 atoms, 4×4×4 k-mesh, 163 bands, k·p interpolation between the k-points): 2.3 min on 4 vCPUs (Intel Xeon).", "r²SCAN+rVV10 single point with independent-particle optics (12 atoms, 4×4×4 k-mesh, 1 k-point for the optics, 51 empty bands): 56 s on 4 vCPUs (Intel Xeon).", "Together these used 21 vCPU-minutes."]}}